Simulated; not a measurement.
{"formula": "Ca2CeMoO6", "space_group": "P2_1/c", "property": "effective masses", "method": {"name": "r²SCAN+U without spin–orbit coupling or phonons, as the bare bands' conductivity masses, averaged over each edge's carriers at 300 K", "program": "The DFT code and BoltzTraP2 26.3.1", "known_error": "We have no test on magnets or on bands as narrow as its electrons', whose masses depend strongly on the functional and the U, and whose real carriers often hop as small polarons."}, "notes": ["A carrier's mass is the harmonic mean over directions.", "The distance to the next band is the least at one k-point, among the states within 0.1 eV of the edge.", "A density-of-states mass is that of one band with both spins which would hold as many carriers.", "The moments are held in their order, which a real crystal may have lost at 300 K. Another order, even of nearly the same energy, can halve or double a heavy mass.", "These masses can depend strongly on the U, and with the same U two codes differed by a quarter in one of our tests. Real carriers in such a crystal may hop as small polarons, which are left out.", "Coordinates of k are in the reciprocal axes of the conventional cell.", "The remaining notes are on the crystal's structure and ground state.", "The gap in r²SCAN+U may be too narrow, but a U on Mo or W can also open a gap in a crystal that is really a metal.", "r²SCAN+U can choose the wrong magnetic order, or give one to a crystal that really has none."], "caution": "Some of these results are doubtful; see the notes after them.", "structure": {"cell": {"a": 5.637, "b": 5.853, "c": 9.88, "beta": 124.82}, "sites": [["Ca", "4e", 0.228, 0.0545, 0.7468], ["Ce", "2a", 0, 0, 0], ["Mo", "2d", 0.5, 0, 0.5], ["O", "4e", 0.1415, 0.1944, 0.4395], ["O", "4e", 0.2525, 0.7155, 0.4318], ["O", "4e", 0.3845, 0.0516, 0.2669]], "relaxed_in": "r²SCAN+U (U = 1 eV on Ce and 2.7 eV on Mo)", "starting_structure": "a calculated one from the Alexandria database"}, "values": {"electron_mass_mₑ": 13, "electron_masses_by_direction_mₑ": {"at 6° from the normal to the ab plane": 8.2, "at 6° from a": 18, "along b": 21}, "electron_density_of_states_mass_mₑ": 5.6, "effective_density_of_conduction_states_at_300_K_per_cm3": 3.3e+20, "conduction_bottom_at": "zone-boundary point k = (0.5, 0, −1)", "distance_to_the_next_conduction_band_of_its_spin_eV": 0.0, "distance_to_the_conduction_bottom_of_the_other_spin_eV": 0.17, "hole_mass_mₑ": 2.5, "hole_masses_by_direction_mₑ": {"along b": 1.5, "along a": 2.1, "normal to the ab plane": 16}, "hole_density_of_states_mass_mₑ": 3.1, "effective_density_of_valence_states_at_300_K_per_cm3": 1.4e+20, "valence_top_at": "zone-boundary point k = (0.5, 0.5, −0.5)", "distance_to_the_next_valence_band_of_its_spin_eV": 0.0, "distance_to_the_valence_top_of_the_other_spin_eV": 1.93}, "ground_state": {"method": "r²SCAN+U", "program": "dft", "energy_above_hull_meV_per_atom": 63, "magnetic_order": "ferromagnetic"}, "notes_on_the_results": {"notes": ["Two bands of one spin meet at the valence top, to within 5 meV.", "The conduction band may be cerium's 4f, which r²SCAN misplaces."]}, "run_times": {"this_property": ["r²SCAN+U single point with band energies, 5 runs (20 atoms, 192 k-points, spin-polarised): from 35 s (bands at 63 k-points) to 3.5 min (bands at 320 k-points) on 16 vCPUs, summing to 11 min.", "BoltzTraP2, band interpolation and Boltzmann transport (20 atoms, 23 bands, 570 irreducible k-points): 8 s on 4 vCPUs (AMD EPYC).", "Together these used 3.0 vCPU-hours."]}}